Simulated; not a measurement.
{"formula": "FePd9Cu2", "space_group": "P4/mmm", "property": "electric field gradients and quadrupole couplings", "method": {"name": "r²SCAN", "program": "dft", "known_error": "In our tests on 74 crystals, none a known magnet or with a U, 83 quadrupole couplings lay typically 10% from the measured ones, but small ones can be far off, and in four salts with nearly degenerate d orbitals Fe's Mössbauer splittings were mostly 1.6 to 3 times too large."}, "notes": ["The gradients are those of the magnetic state, whose order, uneven filling of the orbitals or slight distortion can give a site a gradient or an asymmetry that the structure's symmetry forbids.", "The remaining notes are on the crystal's structure and ground state.", "r²SCAN puts the magnetic metals Cr, Fe and Co too low in energy beside many of their compounds, so one that has been made can seem unstable, most of all where that element is among its competing phases.", "r²SCAN can give a metal moments that are too large, or that the real one lacks, and can choose the wrong order."], "caution": "Some of these results are doubtful; see the notes after them.", "values": {"sites": null}, "structure": {"cell": {"a": 3.859, "c": 11.472}, "sites": [["Fe", "1a", 0, 0, 0], ["Pd", "1c", 0.5, 0.5, 0], ["Pd", "2e", 0, 0.5, 0.5], ["Pd", "2h", 0.5, 0.5, 0.3328], ["Pd", "4i", 0, 0.5, 0.1656], ["Cu", "2g", 0, 0, 0.3345]], "relaxed_in": "r²SCAN", "starting_structure": "a calculated one from the Alexandria database"}, "ground_state": {"method": "r²SCAN", "program": "dft", "energy_above_hull_meV_per_atom": 25, "magnetic_order": "antiferromagnetic", "kind_of_order_is_decided_in_this_method": false}, "notes_on_the_results": {"notes": ["The gradients are for atoms at rest. Vzz is the tensor's principal value of largest size, in 10²¹ V/m², and η its asymmetry. C_Q is the size of eQVzz/h, for ⁶³Cu, which has spin 3/2 and Q = −220 mb (Stone, IAEA, INDC(NDS)-0833, 2021). A site's number counts its element's sites in the structure's order. None is given as a value, since a gradient at Cu didn't settle.", "The gradient at Cu didn't settle, since its Vzz of about +0.23 changes by 0.09 on a coarser mesh of k-points.", "Vzz at other sites: Fe −0.79, Pd1 −2.90, Pd2 +1.00, Pd3 +1.14, Pd4 −1.68.", "At another element's site that isn't called unsure, a coarser mesh of k-points may change the gradient by up to a quarter, or by 0.04 × 10²¹ V/m² where it is small.", "The remaining notes are on the crystal's structure and ground state.", "The magnetic order is undecided, since the lowest states are too close to rank with confidence."]}, "run_times": {"this_property": ["r²SCAN single point with electric field gradients, 2 runs (24 atoms, spin-polarised): 52 s (324 k-points) and 77 s (576 k-points) on 16 vCPUs (AMD EPYC)."]}}